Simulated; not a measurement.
{"formula": "RhZn2", "space_group": "Fddd", "property": "Bader charges", "method": {"name": "r²SCAN, with Bader's analysis of the density", "program": "our DFT code", "known_error": "In our tests on over 100 crystals, our DFT code's and VASP's mean charges of an element differed by 0.01 e in the median, and by about 0.3 e at most, in perchlorates, where our DFT code's match a calculation with all the electrons."}, "notes": ["A Bader charge is not an oxidation state: in a salt it's usually smaller, and in an alloy it also counts how the atoms share the space.", "Our own script averages the atoms' charges, and gives any maximum of the density on a bond between two like atoms of a non-metal or metalloid to those atoms.", "Electrons between the atoms, as in an electride, count as an atom's unless the density has a maximum there."], "caution": "The crystal's structure or ground state is in some doubt; see the notes after the results.", "values": {"mean_charges_e": {"Rh": -0.65, "Zn": 0.33}, "mean_basin_volumes_Å3": {"Rh": 17.3, "Zn": 11.7}}, "structure": {"origin_choice": 2, "cell": {"a": 4.584, "b": 7.859, "c": 9.035}, "sites": [["Rh", "8a", 0.125, 0.125, 0.125], ["Zn", "16f", 0.125, 0.4557, 0.125]], "relaxed_in": "r²SCAN", "starting_structure": "a calculated one from the Alexandria database"}, "ground_state": {"method": "r²SCAN", "program": "our DFT code", "energy_above_hull_meV_per_atom": 53, "magnetic_order": "none"}, "notes_on_the_results": {"notes": ["The remaining notes are on the crystal's structure and ground state.", "The crystal lies 53 meV per atom above another structure of this formula, one from Alexandria in space group Cmcm."]}, "run_times": {"this_property": ["Our DFT code, r²SCAN single point with Bader charges (6 atoms, 1,215 k-points): 28 s on 4 vCPUs (Intel Xeon)."]}}